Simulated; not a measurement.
{"step": "TiI4* + Al* → TiI3* + AlI*", "covered_by": "Al*, 24 in the cell, or 17.1 a nm²", "face": "Al₃Ti(110)", "about": "Part of a network of reactions for the thermal atomic layer deposition of Al3Ti on itself. The slab was cut from the crystal at rev-vdW-DF2's lattice (a = 3.833, c = 8.610 Å), and is 8.1 Å thick, with its lowest 57% of atoms held and Al outermost. In rev-vdW-DF2 it had the lowest surface energy of 23 endings of 9 low-index faces that aren't polar, each in its smallest cell, at chemical potentials midway between those of the film's equilibria with its two neighbouring solids. In rev-vdW-DF2's tests of this slab with Cl, CO and an adatom, a finer k-mesh than the energies' moved an energy of adsorption by up to 0.03 eV (1.9%), a wider cell (where the site was the same) by 0.007 eV (0.5%), and more held layers by 0.07 eV (4.5%), where the percentages are of those energies' mean size.", "method": "Plane-wave PAW DFT in our DFT code. rev-vdW-DF2 made the structures and vibrations, from starts that learned potentials proposed, and r²SCAN+rVV10, optB88-vdW and RPBE are single points on those structures. optB88-vdW is close kin to rev-vdW-DF2, so their agreement shows little. RPBE has no dispersion, so it binds large fragments too weakly, to the slab and to each other. A star marks what is adsorbed. Energies are electronic, with no zero-point energy unless they say so. PET-MAD ran with D3 dispersion. The slab is Al66Ti18, with its lowest 48 atoms held, in a cell of 1.40 nm² by 27.5 Å, with a dipole correction. Its k-mesh is 2×2 shifted for structures and 3×3 shifted for energies, which are extrapolated from a Gaussian smearing of 0.2 eV. Each energy had a search for lower electronic states. rev-vdW-DF2's also tested for a magnet, and the other methods have spin only where it found one. In a bond or a structure the slab's atoms are marked (s) and the layer's (l), and z is from the slab's highest atom under the layer alone. Atoms count as bonded within 1.22 times the sum of their covalent radii plus 0.1 Å, and hollows of different stacking aren't told apart. Wavenumbers are with the slab held still, so by the reduced mass the stretch of a bond to one of its atoms is too low, by up to about half where that atom is much the lighter. The layer is held still too, so the stretch of a heavy atom's bond to one of its light atoms can be several times too low. The layer serves as the surface. Its atoms stay near their places in the lowest arrangement found in which all touch the slab, and none of the slab's moves by over about 1.8 Å. Each energy is taken against that layer alone. Whatever the equation names is added to the whole layer. Whether such a layer would form, or last at a process's temperature, isn't tested here. Each reactant and product is at its lowest found, in a cell of its own with the whole layer.", "the_layer_alone_in_rev-vdW-DF2": {"copies_by_their_bonds": {"Al to 1 Al": 12, "Al to 5 Al": 6, "Al to 4 Al and 1 Ti": 6}, "contacts_of_bonding_length_between_copies": {"Al–Al": 72}}, "search": "The learned potential PET-MAD began 18 scans and 40 guesses with the bonds half made, and refined the lowest. DFT tried 3 of its lowest paths, and a lower one may exist. Moves between sites are taken to be faster than the step.", "known_errors": ["Against 15 barriers of small molecules on Ru, Rh, Ir and NiAl, derived from measurements (three are those of functionals that match molecular beams, one of them RPBE), the mean absolute error was 0.41 eV (46% of the mean size) in rev-vdW-DF2, 0.50 (55%) in r²SCAN+rVV10, 0.35 (39%) in optB88-vdW and 0.16 (18%) in RPBE. On average rev-vdW-DF2 put the 7 from the gas 0.56 eV (77%) too low, the 5 splittings on the surface 0.29 eV (31%) too low and the 3 recombinations 0.28 eV (22%) too high. In rev-vdW-DF2, 29 differences between them of over 0.2 eV (0.87 on average) were 58% off, and 86% had the right sign. So rev-vdW-DF2 missed our pass mark (0.2 eV and 25%, with differences under 50% off and 85% right in sign). RPBE met it. Trends between faces are barely tested. No measured case had a halogen, a precursor or a large ligand, or was on Mo or a silicide.", "In all 26 whole reactions that were checked against tabulated enthalpies (of metal halides, carbonyls and RuO₄), all four methods put the way from the gaseous precursor to the film too far uphill, by a mean 1.6 to 1.9 eV a molecule (47% to 57% of the mean size). Their spread doesn't show this error, and how it's shared among the steps is unknown.", "That check is of clean faces. Among spectators only two values were checked, water's binding among O on Ru and CO's barrier to burning among O on Rh (with 0.44 of a layer, against the measured 0.5), and the mean absolute error was 0.18 eV (20% of the mean size) in rev-vdW-DF2, 0.33 (37%) in r²SCAN+rVV10, 0.18 (21%) in optB88-vdW and 0.27 (30%) in RPBE. These are too few for a pass.", "A lower arrangement may exist. A fragment that is no step's reactant has seldom had such a start.", "Of 161 random states and tops on covered faces, a search twice as long from another seed found one lower by over 0.1 eV for 29 (18%), by 1.12 eV at most, and only a higher one for 25. It found one for 1 of the 2 that had none.", "In 14 random cases with no spin in the narrower cells, VASP's r²SCAN+rVV10 gave the saddles' heights over their two ends within 0.008 eV of this program's on average (1.0% of their mean size), and 0.04 eV at worst."], "outcome": "On the lowest proposed path DFT couldn't converge this step's saddle, so the barrier is only an estimate, which may be too high or too low. The top is no stationary point: DFT relaxed it with its reacting coordinates held where PET-MAD's path was highest, and with springs on any other bond within the adsorbate that was about to part. ", "top_above_the_reactants_eV": {"clean": {"rev-vdW-DF2": 0.29, "r²SCAN+rVV10": 0.36, "optB88-vdW": 0.28, "RPBE": 0.29}}, "in_rev-vdW-DF2": {"apart": {"TiI4*": "Ti to 6 Al; I to 2 Al; I to 1 Al (×3)", "Al*": "Al to 6 Al"}, "at_the_top": {"bonds_to_the_slab_Å": {"Ti1–Al(l)": [2.69, 2.7, 2.77, 2.79, 2.93], "I2–Al(l)": [2.59], "I3–Al(l)": [2.81, 2.91], "I4–Al(l)": [2.83], "I5–Al(l)": [2.9], "Al6–Al(l)": [2.62, 2.69, 2.74, 2.9, 2.91, 3.11]}, "own_bonds_Å": {"Ti1–I3": 3.24, "Ti1–I4": 2.93, "Ti1–I5": 2.91}, "bader_charge_e": -1.44, "bader_charges_e": {"Ti1": 1.01, "I2": -0.69, "I3": -0.66, "I4": -0.61, "I5": -0.61, "Al6": 0.11}, "work_function_eV": {"the_layer_alone": 4.32, "with_it": 4.56}, "wavenumbers_cm-1": "36i 19 26 35 36 55 61 70 79 86 93 100 124 136 183 195 211 237", "structure_Å": "Ti1 0.00 0.00 3.94; I2 1.31 -2.92 5.69; I3 -0.99 2.81 5.21; I4 2.49 0.82 5.25; I5 -2.58 -0.84 5.00; Al6 4.06 -4.06 3.80; Al(l) 1.74 -0.01 1.87; Al(l) 1.52 -2.38 3.16; Al(l) -0.98 0.54 1.40; Al(l) -0.97 -1.97 2.38; Al(l) 0.45 2.46 2.71; Al(l) -2.46 2.40 2.85; Al(l) 3.08 2.44 3.01; Al(l) -3.74 -1.86 2.55; Al(l) 5.77 -6.23 2.89; Al(l) 4.25 -1.76 2.58; Al(l) 2.93 -6.32 2.87; Al(l) 2.91 -3.92 1.31; Al(l) 5.69 -3.91 1.41"}}, "notes": ["The equation's Al* is a further atom on the whole layer, which is often bound more weakly than the layer's own, and its coverage isn't the layer's. Handing the same piece to the layer's own atoms is another step, the plain splitting.", "Where a top lies below the reactants or the products, the barrier is only the rise to the higher of those."], "doubts": ["Some of these results are doubtful; see the notes after them."], "notes_on_the_results": {"doubts": ["In rev-vdW-DF2 1 of 5 starts of TiI4* didn't stay as they were. The lowest of those became TiI3* + I*, 0.19 eV below the given state, which may be short-lived.", "On PET-MAD 14 of 112 starts of TiI4* broke up, so it may split as it lands. Its state is only the lowest that stayed whole.", "TiI4* on the clean face has a moment in r²SCAN+rVV10 that differs from rev-vdW-DF2's by over 2 μB, so that energy may include the slab's own magnetism.", "Al* moves an atom of the slab or the layer by 1.48 Å, so it doesn't simply lie on the face as that was cut.", "The top moves an atom of the slab or the layer by 1.68 Å, so it doesn't simply lie on the face as that was cut.", "The clean face's top has a moment in r²SCAN+rVV10 that differs from rev-vdW-DF2's by over 2 μB, so that energy may include the slab's own magnetism."]}, "run_times": ["a search for a fragment's layers with the learned potential PET-MAD (114 atoms): 1,811 s on 16 vCPUs (AMD EPYC).", "anneals by molecular dynamics, and relaxations with a learned potential, and not DFT (108 atoms): 63 s on one shared H100.", "relaxations with a learned potential, and not DFT (108 atoms): 2 s on one shared H100.", "rev-vdW-DF2 relaxation of a slab in our DFT code, 4 runs (108 atoms): 74 to 171 s each on 16 vCPUs (AMD EPYC, Intel Xeon).", "rev-vdW-DF2 single point on a slab in our DFT code, with a search for lower electronic states, 4 runs (108 to 114 atoms): 50 to 473 s each on 16 vCPUs (AMD EPYC, Intel Xeon).", "a search for a fragment's poses with the learned potential PET-MAD (113 atoms): 1,645 s on 16 vCPUs (Intel Xeon).", "a search for a step's saddles with the learned potential PET-MAD (114 atoms): 1,621 s on 16 vCPUs (Intel Xeon).", "rev-vdW-DF2 search for a saddle and its ends in our DFT code, with the learned potential PET-MAD choosing the steps (114 atoms): 1,594 s on 16 vCPUs (AMD EPYC).", "r²SCAN+rVV10 single point on a slab in our DFT code, with a search for lower electronic states, 2 runs (108 to 114 atoms): 112 to 128 s each on 16 vCPUs (AMD EPYC).", "optB88-vdW single point on a slab in our DFT code, with a search for lower electronic states, 2 runs (108 to 114 atoms): 67 to 69 s each on 16 vCPUs (Intel Xeon).", "RPBE single point on a slab in our DFT code, with a search for lower electronic states, 2 runs (108 to 114 atoms): 28 to 145 s each on 16 vCPUs (AMD EPYC, Intel Xeon).", "rev-vdW-DF2 force constants of an adsorbate by finite differences in our DFT code (114 atoms): 627 s on 16 vCPUs (Intel Xeon)."]}